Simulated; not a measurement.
{"formula": "SnO2", "space_group": "P4_2/mnm", "property": "a dopant's or impurity's charge states, levels and formation energy", "of": {"defect": "Co on Sn's site"}, "series": ["Guests on Sn's site in SnO2 (P4_2/mnm)", "Co on Sn's site in different crystals"], "results": {"r²SCAN": {"method": {"name": "r²SCAN supercell at one k-point, searched from several starting structures in PBEsol, corrected for its size, and set against HSE06's band edges, with the energies of the states that are stable or nearly so from a larger supercell of 144 atoms", "program": "VASP 6.6.1 for the supercells and the alignment of the band edges, and our DFT code for the host's permittivities, gap in HSE06 and competing phases, with our own scripts for the search, the relaxations and the size correction", "known_error": "As it's run here, against 45 measured levels of 3d metals on a site (19 in Si or Ge), this method was 0.21 eV off on average, or 17% of the gap (101% at worst), and mostly too high, where guessing mid-gap is 24% off. Any that it didn't find in the gap (8) count as at its edge. That missed our pass mark, since it often mistook the change from one guest to another. As it's run here, 30 levels of 3d metals were 0.19 eV from measured ones on average, or 22% of their mean depth, and mostly too high. Any that it didn't find in the gap (1) count as at its edge. The tests of the method as it's run here weren't blind: the calculation, and our rules for which values count, were refined after results on those cases had been seen, though nothing was fitted to them. With earlier builds and no larger supercell, a blind test passed our mark on 28 levels of Ti to Cu, nearly all in tetrahedral semiconductors, whose depths were 0.18 eV from measured ones on average (21% of the mean depth), though both in gaps of over 3.5 eV were 0.8 eV too high. Formation energies were checked only for 8 interstitial 3d metals in Si, and were 0.43 eV (16%) from measured ones on average, and mostly too low.", "formation_energies": "They are VASP's, all lowered by 0.06 eV, which is our DFT code's difference from it on single points at a charge of 0, each with its own elements. That is because VASP's PAW files here are lighter."}, "values": {"host_band_gap_in_HSE06_eV": 2.85, "stable_charges": [1, 0, -1], "transition_levels": [{"charges": "+1/0", "above_valence_band_eV": 0.82, "below_conduction_band_eV": 2.04}, {"charges": "0/-1", "above_valence_band_eV": 2.01, "below_conduction_band_eV": 0.84}], "formation_energy_with_fermi_level_at_valence_band_top_eV": {"+3": 1.17, "+2": 1.49, "+1": 1.02, "0": 1.84, "-1": 3.85, "-2": 7.05}, "formation_energy_with_fermi_level_in_mid_gap_eV": 1.84, "growth_for_these_energies": {"favours_the_defect": "most", "chemical_potentials_from_elements_at_0_K_eV": {"Sn": -3.41}, "in_equilibrium_with": ["O₂ gas at 1000 K and 1 bar", "solid Co₃O₄ from the Materials Project"]}, "unpaired_electrons": {"+1": 2, "0": 1, "-1": null}, "capture_of_a_carrier": {"charge_before": 1, "captures": "electron", "zero_phonon_line_eV": 2.04, "relaxation_energy_eV": 0.51, "mean_phonon_energy_meV": 71, "huang_rhys_factor": 7.1, "classical_barrier_to_nonradiative_capture_eV": 1.15, "emission_peak_if_radiative_eV": 1.53, "emission_width_at_300_K_eV": 0.48}}, "bader_charges": {"method": "Bader's partition of r²SCAN's density in our DFT code, on VASP's structures and spins, in units of e. They are usually much smaller than formal charges.", "by_the_cell's_charge": {"+1": {"guest": 1.8, "atom_that_it_replaces": 2.63, "nearest_neighbours": [{"element": "O", "count": 6, "mean_charge": -1.09, "in_the_perfect_crystal": -1.31}]}, "0": {"guest": 1.73, "atom_that_it_replaces": 2.63, "nearest_neighbours": [{"element": "O", "count": 6, "mean_charge": -1.16, "in_the_perfect_crystal": -1.31}]}, "−1": {"guest": 1.76, "atom_that_it_replaces": 2.63, "nearest_neighbours": [{"element": "O", "count": 6, "mean_charge": -1.26, "in_the_perfect_crystal": -1.31}]}}}, "second_code": {"method": "Our DFT code repeated the stable states in r²SCAN as single points on VASP's structures and spins, with its own PAW files and its own energies of the elements. It then searched each for a lower electronic state, with the spin free and the atoms held. The structures, the band edges, any change in a larger supercell and any hydrogen-like estimate are taken from the first calculation, so those aren't checked.", "levels_above_valence_band": {"(+1/0)": {"VASP_eV": 0.82, "dft_eV": 0.87, "difference_as_percent_of_the_gap": 1.8}, "(0/−1)": {"VASP_eV": 2.01, "dft_eV": 2.02, "difference_as_percent_of_the_gap": 0.5}}, "formation_energy_from_the_elements_in_mid_gap": {"VASP_eV": 3.53, "dft_eV": 3.47, "difference_as_percent": -1.6}, "search_by_charge": {"+1": "It found no state more than 0.05 eV lower.", "0": "It found no state more than 0.05 eV lower.", "−1": "It found no state more than 0.05 eV lower."}}}, "HSE06": {"method": {"name": "HSE06 supercell at one k-point, with the atoms relaxed from where r²SCAN left them after a search in PBEsol, and also from where the other hybrid did, and corrected for its size, with r²SCAN's changes of energy in a larger supercell of 144 atoms", "program": "Our DFT code, after the semilocal runs in VASP 6.6.1, with our own scripts for the search, the relaxations and the size correction", "known_error": "As it's run here, against 45 measured levels of 3d metals on a site (19 in Si or Ge), this method was 0.18 eV off on average, or 16% of the gap (101% at worst), where guessing mid-gap is 24% off. Any that it didn't find in the gap (7) count as at its edge. That missed our pass mark, since it often mistook the change from one guest to another. As it's run here, 30 levels of 3d metals were 0.18 eV from measured ones on average, or 21% of their mean depth. Any that it didn't find in the gap (5) count as at its edge. The tests of the method as it's run here weren't blind: the calculation, and our rules for which values count, were refined after results on those cases had been seen, though nothing was fitted to them."}, "values": {"host_band_gap_eV": 2.86, "stable_charges": [3, 1, 0, -1, -2], "transition_levels": [{"charges": "+3/+1", "above_valence_band_eV": 0.12, "below_conduction_band_eV": 2.74}, {"charges": "+1/0", "above_valence_band_eV": 0.16, "below_conduction_band_eV": 2.71}, {"charges": "0/-1", "above_valence_band_eV": 1.06, "below_conduction_band_eV": 1.8}, {"charges": "-1/-2", "above_valence_band_eV": 2.84, "below_conduction_band_eV": 0.02}], "further_charges_may_be_stable": true}}, "DD-RSH-CAM": {"method": {"name": "DD-RSH-CAM supercell at one k-point, with the atoms relaxed from where r²SCAN left them after a search in PBEsol, and also from where the other hybrid did, and corrected for its size, with r²SCAN's changes of energy in a larger supercell of 144 atoms", "program": "Our DFT code, after the semilocal runs in VASP 6.6.1, with our own scripts for the search, the relaxations and the size correction", "known_error": "As it's run here, against 42 measured levels of 3d metals on a site (19 in Si or Ge), this method was 0.23 eV off on average, or 19% of the gap (89% at worst), where guessing mid-gap is 24% off. Any that it didn't find in the gap (7) count as at its edge. That missed our pass mark, since it often mistook the change from one guest to another. It gave no value for 3 more. As it's run here, 27 levels of 3d metals were 0.44 eV from measured ones on average, or 51% of their mean depth. We count that as a miss. Any that it didn't find in the gap (7) count as at its edge. It gave no value for 3 more, which may be the harder ones. The tests of the method as it's run here weren't blind: the calculation, and our rules for which values count, were refined after results on those cases had been seen, though nothing was fitted to them."}, "values": {"host_band_gap_eV": 4.14, "stable_charges": [3, 1, 0, -1, -2], "further_charges_may_be_stable": true, "transition_levels": [{"charges": "+3/+1", "above_valence_band_eV": 1.0, "below_conduction_band_eV": 3.14}, {"charges": "+1/0", "above_valence_band_eV": 1.55, "below_conduction_band_eV": 2.59}, {"charges": "0/-1", "above_valence_band_eV": 2.02, "below_conduction_band_eV": 2.13}, {"charges": "-1/-2", "above_valence_band_eV": 3.7, "below_conduction_band_eV": 0.44}], "capture_of_a_carrier": {"charge_before": 0, "captures": "electron", "zero_phonon_line_eV": 2.13, "relaxation_energy_eV": 1.33, "mean_phonon_energy_meV": 50, "huang_rhys_factor": 26.6, "classical_barrier_to_nonradiative_capture_eV": 0.12, "emission_peak_if_radiative_eV": 0.79, "emission_width_at_300_K_eV": 0.7}}}}, "formation_energy_from_the_elements_in_mid_gap": {"about": "The guest comes from its element at 0 K, and any atom that it replaces returns to its own, so no compound limits their chemical potentials. The Fermi level is in the middle of HSE06's gap, and each method has its own lowest charge there. The elements have r²SCAN's structures and magnetic orders in each method, but for weak moments and moves worth under 0.05 eV, and any change that r²SCAN found in a larger supercell is added in each. Unless it's noted otherwise, the r²SCAN and rev-vdW-DF2 values are VASP's, shifted by our DFT code's difference from it on single points in r²SCAN. The HSE06 value comes from the same code and supercells as its levels, with no dispersion forces. The rev-vdW-DF2 value comes from single points in VASP on r²SCAN's structures and spins, at each charge within 0.5 eV of the lowest in r²SCAN. HSE06's and rev-vdW-DF2's formation energies haven't been checked against measurements. The charge in mid-gap is 0 in r²SCAN, −1 in HSE06, 0 in rev-vdW-DF2. HSE06's value rests on elemental Co, and a hybrid is poorly suited to a magnetic metal.", "r²SCAN": {"program": "VASP, shifted towards our DFT code", "charge": 0, "energy_eV": 3.47}, "HSE06": {"program": "our DFT code", "charge": -1, "energy_eV": 3.2, "by_charge_with_fermi_level_at_valence_band_top_eV": {"+3": 3.18, "+1": 3.42, "0": 3.57, "−1": 4.63, "−2": 7.47}}, "rev-vdW-DF2": {"program": "VASP, shifted towards our DFT code", "charge": 0, "energy_eV": 3.09}, "agreement": {"on_the_sign": "they agree", "spread_eV": 0.38, "spread_as_percent_of_the_mean_size": 12}}, "explaining_quantities": {"about": "These are for the first supercell, and the charges that came out stable, except those whose energy is only an estimate. Each functional relaxes from the last one's structure, and stops once it's predicted to gain under 8 meV more (16 in r²SCAN, after its first step), so distances may be a few hundredths of an Å off its own minimum, or still the last one's. One k-point can split bonds that should be equal, by as much as 6% for a soft centre in a narrow gap, and so a splitting of that size doesn't show a real distortion. A guest's move off its site may be false too. Orbitals are Kohn–Sham ones at the supercell's one k-point, which misses the band edges, and count from that functional's own valence-band top with no correction for the cell's charge, so they aren't transition levels. The nearest atoms needn't all be bonded.", "host_band_edges_on_r²SCAN's_structure_with_the_mean_potentials_aligned": {"r²SCAN": {"valence_band_top_eV": 0.0, "conduction_band_bottom_eV": 1.8}, "HSE06": {"valence_band_top_eV": -0.92, "conduction_band_bottom_eV": 1.93}}, "host_static_permittivity_in_r²SCAN_principal_values": [9.6, 12.0, 12.0], "r²SCAN": {"moments_and_shares": "within VASP's atomic spheres", "nearest_atoms_of_the_replaced_atom_Å": {"O": [2.06, 2.06, 2.07, 2.07, 2.07, 2.07]}, "by_charge": {"+1": {"no_atom_moved_in_this_functional": true, "nearest_atoms_Å": {"O": [1.88, 1.88, 1.9, 1.9, 1.9, 1.9]}, "guest_off_its_site_Å": 0.0, "largest_move_of_a_host_atom_Å": 0.19, "the_cell's_moment_μB": 2, "moment_on_the_guest_μB": 1.35, "highest_filled_orbital": {"eV": -0.08, "percent_on_the_guest": 0}, "lowest_empty_orbital": {"eV": 0.16, "percent_on_the_guest": 60}}, "0": {"nearest_atoms_Å": {"O": [1.91, 1.91, 1.93, 1.93, 1.93, 1.93]}, "guest_off_its_site_Å": 0.0, "largest_move_of_a_host_atom_Å": 0.15, "the_cell's_moment_μB": 1, "moment_on_the_guest_μB": 0.9, "highest_filled_orbital": {"eV": 0.08, "percent_on_the_guest": 54}, "lowest_empty_orbital": {"eV": 1.11, "percent_on_the_guest": 77}}, "-1": {"is_settled": false, "nearest_atoms_Å": {"O": [2.0, 2.0, 2.03, 2.03, 2.03, 2.03]}, "guest_off_its_site_Å": 0.0, "largest_move_of_a_host_atom_Å": 0.06, "the_cell's_moment_μB": 4, "moment_on_the_guest_μB": 3.1, "highest_filled_orbital": {"eV": 0.4, "percent_on_the_guest": 35}, "lowest_empty_orbital": {"eV": 1.62, "percent_on_the_guest": 86}}}}, "HSE06": {"moments_and_shares": "Hirshfeld's and Voronoi's, in our DFT code", "nearest_atoms_of_the_replaced_atom_Å": {"O": [2.06, 2.06, 2.06, 2.06, 2.06, 2.06]}, "by_charge": {"+3": {"nearest_atoms_Å": {"O": [1.84, 1.91, 2.01, 2.17, 2.24]}, "guest_off_its_site_Å": 0.44, "largest_move_of_a_host_atom_Å": 1.19, "the_cell's_moment_μB": 4, "moment_on_the_guest_μB": 2.98, "highest_filled_orbital": {"eV": -0.21, "percent_on_the_guest": 0}, "lowest_empty_orbital": {"eV": 1.68, "percent_on_the_guest": 3}}, "+1": {"nearest_atoms_Å": {"O": [1.89, 1.89, 1.9, 1.9, 1.91, 1.91]}, "guest_off_its_site_Å": 0.0, "largest_move_of_a_host_atom_Å": 0.18, "the_cell's_moment_μB": 2, "moment_on_the_guest_μB": 1.94, "highest_filled_orbital": {"eV": -0.04, "percent_on_the_guest": 0}, "lowest_empty_orbital": {"eV": 1.55, "percent_on_the_guest": 30}}, "0": {"nearest_atoms_Å": {"O": [1.92, 1.92, 1.93, 1.93, 1.93, 1.93]}, "guest_off_its_site_Å": 0.0, "largest_move_of_a_host_atom_Å": 0.15, "the_cell's_moment_μB": 1, "moment_on_the_guest_μB": 1.13, "highest_filled_orbital": {"eV": -0.02, "percent_on_the_guest": 0}, "lowest_empty_orbital": {"eV": 2.71, "percent_on_the_guest": 47}}, "-1": {"nearest_atoms_Å": {"O": [2.01, 2.01, 2.04, 2.04, 2.04, 2.04]}, "guest_off_its_site_Å": 0.0, "largest_move_of_a_host_atom_Å": 0.05, "the_cell's_moment_μB": 4, "moment_on_the_guest_μB": 3.23, "highest_filled_orbital": {"eV": 0.09, "percent_on_the_guest": 0}, "lowest_empty_orbital": {"eV": 3.48, "percent_on_the_guest": 84}}, "-2": {"nearest_atoms_Å": {"O": [2.08, 2.08, 2.11, 2.11, 2.12, 2.12]}, "guest_off_its_site_Å": 0.0, "largest_move_of_a_host_atom_Å": 0.05, "the_cell's_moment_μB": 3, "moment_on_the_guest_μB": 2.72, "highest_filled_orbital": {"eV": 1.8, "percent_on_the_guest": 81}, "lowest_empty_orbital": {"eV": 4.04, "percent_on_the_guest": 1}}}}, "DD-RSH-CAM": {"moments_and_shares": "Hirshfeld's and Voronoi's, in our DFT code", "nearest_atoms_of_the_replaced_atom_Å": {"O": [2.06, 2.06, 2.06, 2.06, 2.07, 2.07]}, "by_charge": {"+3": {"nearest_atoms_Å": {"O": [1.86, 1.92, 2.02, 2.15, 2.29]}, "guest_off_its_site_Å": 0.55, "largest_move_of_a_host_atom_Å": 1.18, "the_cell's_moment_μB": 6, "moment_on_the_guest_μB": 3.38, "highest_filled_orbital": {"eV": -0.14, "percent_on_the_guest": 0}, "lowest_empty_orbital": {"eV": 3.48, "percent_on_the_guest": 2}}, "+1": {"nearest_atoms_Å": {"O": [1.85, 1.92, 2.01, 2.02, 2.17, 2.22]}, "guest_off_its_site_Å": 0.26, "largest_move_of_a_host_atom_Å": 0.14, "the_cell's_moment_μB": 6, "moment_on_the_guest_μB": 3.43, "highest_filled_orbital": {"eV": -0.12, "percent_on_the_guest": 0}, "lowest_empty_orbital": {"eV": 3.69, "percent_on_the_guest": 4}}, "0": {"nearest_atoms_Å": {"O": [1.95, 1.99, 1.99, 2.03, 2.05, 2.15]}, "guest_off_its_site_Å": 0.12, "largest_move_of_a_host_atom_Å": 0.14, "the_cell's_moment_μB": 5, "moment_on_the_guest_μB": 3.45, "highest_filled_orbital": {"eV": 0.01, "percent_on_the_guest": 0}, "lowest_empty_orbital": {"eV": 3.98, "percent_on_the_guest": 4}}, "-1": {"nearest_atoms_Å": {"O": [2.02, 2.02, 2.04, 2.04, 2.04, 2.04]}, "guest_off_its_site_Å": 0.0, "largest_move_of_a_host_atom_Å": 0.05, "the_cell's_moment_μB": 4, "moment_on_the_guest_μB": 3.46, "highest_filled_orbital": {"eV": 0.12, "percent_on_the_guest": 0}, "lowest_empty_orbital": {"eV": 5.31, "percent_on_the_guest": 1}}, "-2": {"nearest_atoms_Å": {"O": [2.11, 2.12, 2.14, 2.14, 2.14, 2.14]}, "guest_off_its_site_Å": 0.0, "largest_move_of_a_host_atom_Å": 0.08, "the_cell's_moment_μB": 3, "moment_on_the_guest_μB": 2.81, "highest_filled_orbital": {"eV": 0.72, "percent_on_the_guest": 64}, "lowest_empty_orbital": {"eV": 5.38, "percent_on_the_guest": 1}}}}}, "structure": {"host": {"relaxed_in": "r²SCAN", "relaxed_by": "our DFT code", "cell": {"a": 4.759, "c": 3.201}, "sites": [["Sn", "2a", 0, 0, 0], ["O", "4f", 0.3059, 0.3059, 0]], "starting_structure": "a measured one from the Crystallography Open Database"}, "defect_in_r²SCAN": {"supercell_vectors_Å": [[9.519, 0.0, 0.0], [0.0, 9.519, 0.0], [0.0, 0.0, 9.603]], "the_16_nearest_atoms_from_the_guest_by_charge_Å": {"+1": [["O", -0.86, 0.86, 1.44], ["O", 0.86, -0.86, -1.44], ["O", 0.87, -0.86, 1.45], ["O", -0.87, 0.86, -1.45], ["O", 1.34, 1.35, 0.0], ["O", -1.35, -1.35, 0.0], ["Sn", 0.0, 0.0, 3.17], ["Sn", 0.0, 0.0, -3.17], ["O", -1.46, 3.32, 0.0], ["O", 1.46, -3.32, 0.0], ["O", -3.32, 1.46, 0.0], ["O", 3.32, -1.47, 0.0], ["Sn", 2.35, 2.35, 1.6], ["Sn", 2.35, 2.35, -1.6], ["Sn", -2.35, -2.35, 1.6], ["Sn", -2.35, -2.35, -1.6]], "0": [["O", 1.35, 1.35, 0.0], ["O", -1.35, -1.35, 0.0], ["O", -0.88, 0.87, 1.48], ["O", 0.88, -0.88, 1.48], ["O", 0.88, -0.88, -1.48], ["O", -0.88, 0.88, -1.48], ["Sn", 0.0, 0.0, 3.16], ["Sn", 0.0, 0.0, -3.16], ["O", 1.47, -3.33, 0.0], ["O", -1.47, 3.33, 0.0], ["O", -3.33, 1.47, 0.0], ["O", 3.33, -1.47, 0.0], ["Sn", 2.34, 2.34, 1.59], ["Sn", 2.34, 2.34, -1.59], ["Sn", -2.34, -2.34, -1.59], ["Sn", -2.34, -2.34, 1.59]], "-1, not settled": [["O", 1.42, 1.42, 0.0], ["O", -1.42, -1.42, 0.0], ["O", 0.91, -0.91, -1.57], ["O", -0.91, 0.91, 1.57], ["O", 0.91, -0.91, 1.57], ["O", -0.91, 0.91, -1.57], ["Sn", 0.0, 0.0, 3.16], ["Sn", 0.0, 0.0, -3.16], ["O", 1.47, -3.33, 0.0], ["O", -3.33, 1.47, 0.0], ["O", 3.33, -1.47, 0.0], ["O", -1.47, 3.33, 0.0], ["Sn", 2.35, 2.35, 1.58], ["Sn", -2.35, -2.35, 1.58], ["Sn", 2.35, 2.35, -1.58], ["Sn", -2.35, -2.35, -1.58]]}}}, "notes": {"on all the methods": ["Charges from +3 to −3 were calculated, in a supercell of 72 atoms whose images lie 9.5 Å apart. There, at one mean-value k-point, away from Γ, VASP relaxed 68 defect structures with PBEsol, and then, with r²SCAN, the best at each charge that the defect held. A relaxation stops, often at its first step in the second functional, once it is predicted to gain under 4 meV more in the first or 8 meV in the second (16 after its first step), and that gain is counted. One that runs out of steps may have up to 50 meV left. The size correction (after Kumagai and Oba) uses a static permittivity of 9.6 to 12.0 by axis. Of the structures in PBEsol, 28 began from random distortions, at charges of +2, +1, 0, −1 and −2, and eight of these came to no usable end. Where PBEsol left other forms near the best there, the lowest few were relaxed in r²SCAN too. That stage found no clearly lower state that is counted. Afterwards the best structure was relaxed again in r²SCAN with another net moment: 2 μB at +3. Such starting structures were picked by the spins that a hybrid or a second code had found in a first pass, by close d orbitals, or by the next charge's new spin. That gave a lower state, in the first supercell by 0.50 eV at +3 (from 0 to 2 μB).", "Only the nearest neighbours are listed, so longer bonds may be left out.", "Every value leaves out spin–orbit coupling, which in r²SCAN hardly changes the host's gap.", "The host was relaxed with its symmetry kept. On a coarser k-mesh that both codes took, VASP's gap with the supercell's PAW files differs from our DFT code's in HSE06 by −0.016 eV (−0.5%), and in DD-RSH-CAM by −0.038 eV (−0.9%).", "DD-RSH-CAM's share of exact exchange comes from the electronic permittivity in r²SCAN, and wasn't made self-consistent. Fitted to the screening in the random-phase approximation on r²SCAN's bands, its inverse range is 1.46 Å⁻¹.", "The search can still miss a lower structure. In 91 settled defects of a random sample, twelve further random starting structures at each charge that they held lowered the least energy at some Fermi level by over 0.1 eV in 11, in r²SCAN's first supercell. The median of those falls was 0.4 eV (17% of the gap), and the largest 1.9 eV. Counting unstable charges too, 27 of 424 states fell by over 0.1 eV. This record's values include no such further random structures.", "To scale any error here, 0.1 eV is 3.5% of this crystal's gap in HSE06. The tests and other runs of ours that the methods' notes cite mostly used earlier builds of the programs."], "on r²SCAN": ["Aligned by the mean electrostatic potential, HSE06's valence-band top lies 0.92 eV below r²SCAN's, and its conduction-band bottom 0.13 eV above r²SCAN's, whose gap is 1.80 eV with the supercell's settings. Unless it is said below, a deep level stays put while those edges move, so its depth changes by that edge's shift.", "With r²SCAN, VASP also relaxed the states that are stable or nearly so in a larger supercell, of 144 atoms whose images lie 13.5 Å apart, and corrected them likewise. That changed their energies by +0.17 eV at +3, +0.03 eV at +1, −0.02 eV at 0 and +0.01 eV at −1. The results include those changes, while the structures and the relaxation that follows a capture are the first cell's. Any other charge takes the change of the nearest one that was repeated. Counting from the valence-band top, the first cell alone gave (+1/0) at 0.87 eV; (0/−1) at 1.98 eV.", "At a charge of −1, with four unpaired electrons and 80% of the atoms' spin on one Co, it has 6 O at 2.00 to 2.03 Å, where Sn had 6 O at 2.06 Å. At a charge of 0, with one unpaired electron and 85% of the atoms' spin on one Co, it has 6 O at 1.93 Å, where Sn had 6 O at 2.06 Å. At a charge of +1, with two unpaired electrons and 69% of the atoms' spin on one Co, it has 6 O at 1.89 Å, where Sn had 6 O at 2.06 Å.", "At a charge of +1 the defect can capture an electron from the conduction-band bottom, which frees 2.04 eV. The atoms then move, by 0.8 amu^½ Å in mass-weighted distance, and give 0.51 eV to phonons, so the emission peaks at 1.53 eV. Of that relaxation, 0.29 eV is the correction for the cell's size, mostly for the ions' polarisation beyond it. The motion and its forces are only those within the cell. By the forces that set off that motion, the phonons' mean energy is 71 meV, and so the Huang–Rhys factor is 7.1. That makes the band 0.45 eV wide at half its height in the cold, and 0.48 eV at 300 K. The two states' parabolas cross 1.1 eV up, which is the classical barrier to capture without light. Any error in HSE06's gap passes into these energies. Stiff modes rule the phonons' mean energy, so the Huang–Rhys factor is a lower bound. This isn't the light of a transition within Co's own d or f shells, which wasn't calculated. In our tests of an earlier version of this method in GaN, emission peaks were 0.15 to 0.9 eV too low, or 4 to 26% of its gap.", "Where Co has a partly filled d or f shell, its levels are less sure, since r²SCAN misplaces such a shell. The spin isn't settled, since in the first supercell, with no unpaired electrons the charge of −1 lies only about 0.06 eV higher than with four.", "O₂ is taken as no richer than at 1000 K and 1 bar, and all else is at 0 K.", "At a charge of +3 and +2, where it isn't stable, the last carriers may be the band's own, which only so small a cell holds near the defect. The level (+1/0) lies inside r²SCAN's own valence band, and would leave the gap if it moved with that edge to HSE06's. HSE06 often makes so wide a gap too narrow, by a few tenths of an eV or, in the widest, by over 2 eV, so levels may lie further from one edge or both than is given, and one just inside the true gap may be missed. The edges' error also passes into the formation energies of charged states, and of those with a shallow or localised carrier.", "The chemical potentials rest on energies at 0 K in r²SCAN, by our DFT code, of the elements, the host and any competing phases, each relaxed within its symmetry and searched for lower magnetic states in small cells. Those phases were picked from lists of known and predicted crystals by earlier calculations and learned potentials' estimates, so one may have been missed. Unmeasured cells that seem to be only the host with a little of the guest weren't counted."], "on HSE06": ["Our DFT code then relaxed the perfect cell and 14 of the defect's structures in HSE06, on the same lattice. The perfect cell's atoms hardly moved. The valence-band top and the gap of 2.86 eV are HSE06's by our DFT code for the crystal's own cell, whose atoms were relaxed likewise, but on a k-mesh and with its symmetry kept. That widened the gap by 0.01 eV.", "At each structure's end our DFT code searched for a lower electronic state, with the net spin free. The atoms were held in that search, so it can miss a state that is lower only once they have moved. At a charge of +3 the state that counts is that search's, with four unpaired electrons, and lies 0.14 eV below the state with six unpaired electrons from which the search began, which is part of its gain on relaxing.", "At a charge of +3 the defect was also relaxed from the structure and spin that it has in DD-RSH-CAM, which gave the state that counts, whose gain on relaxing is from there. At a charge of +2 the defect was also relaxed from the structure and spin that it has in DD-RSH-CAM, which gave no clearly lower state that it holds tightly. At a charge of +1 the defect was also relaxed from the structure and spin that it has in DD-RSH-CAM, which gave no clearly lower state that it holds tightly. At a charge of 0 the defect was also relaxed from the structure and spin that it has in DD-RSH-CAM, which gave no clearly lower state that it holds tightly.", "With r²SCAN, VASP also relaxed the states that are stable or nearly so in a larger supercell, of 144 atoms whose images lie 13.5 Å apart, and corrected them likewise. That changed their energies by +0.17 eV at +3, +0.03 eV at +1, −0.02 eV at 0 and +0.01 eV at −1. HSE06 wasn't run in that cell, and its energies at those charges are given the same changes. Any other charge takes the change of the nearest one that was repeated.", "As the Fermi level rises through the gap, the defect's charge goes from +3 to +1, then 0, then −1, then −2. (+3/+1) lies 0.12 eV above the valence-band top and 2.74 eV below the conduction-band bottom. It takes more than one electron at once (negative U), and there the charge +2 lies 0.12 eV higher. (+1/0) lies 0.16 eV above the valence-band top and 2.71 eV below the conduction-band bottom. (0/−1) lies 1.06 eV above the valence-band top and 1.80 eV below the conduction-band bottom. (−1/−2) lies 2.84 eV above the valence-band top and 0.02 eV below the conduction-band bottom.", "Counting from the valence-band top, the study from r²SCAN's energies, in HSE06's gap of 2.85 eV on r²SCAN's structure, has (+1/0) at 0.82 eV; (0/−1) at 2.01 eV.", "At a charge of −1, with four unpaired electrons and 81% of the atoms' spin on one Co, it has 6 O at 2.01 to 2.04 Å, where Sn had 6 O at 2.06 Å. At a charge of 0, with one unpaired electron and 86% of the atoms' spin on one Co, it has 6 O at 1.93 Å, where Sn had 6 O at 2.06 Å. At a charge of −2, with three unpaired electrons and 91% of the atoms' spin on one Co, it has 6 O at 2.08 to 2.12 Å, where Sn had 6 O at 2.06 Å. At a charge of +1, with two unpaired electrons and 91% of the atoms' spin on one Co, it has 6 O at 1.90 Å, where Sn had 6 O at 2.06 Å.", "The defect's own relaxation in HSE06 gained 0.17 eV at +3, 0.37 eV at +2, 0.01 eV at +1, 0.00 eV at 0, 0.01 eV at −1 and 0.06 eV at −2.", "The following capture's numbers are only for information, and aren't settled, since one of its two states isn't counted as stable. At a charge of +3 the defect can capture an electron from the conduction-band bottom, which frees 2.62 eV. The atoms then move, by 6.9 amu^½ Å in mass-weighted distance, and give 1.01 eV to phonons, so the emission peaks at 1.61 eV. Of that relaxation, 0.30 eV is the correction for the cell's size, mostly for the ions' polarisation beyond it. The motion and its forces are only those within the cell. Any error in HSE06's gap passes into these energies. So this capture's relaxation may include a step from one well to another, which one pair of parabolas doesn't describe, and no phonon energy, Huang–Rhys factor, barrier or width is given. This capture is at the level (+3/+2), 0.24 eV above the valence-band top and 2.62 eV below the conduction-band bottom. That isn't among the levels above, since the state at a charge of +2 misses being stable by 0.12 eV where it comes nearest. In that state, with three unpaired electrons and 76% of the atoms' spin on one Co and one O, it has 6 O at 1.82 to 1.96 Å, where Sn had 6 O at 2.06 Å.", "Where Co has a partly filled d or f shell, its levels are less sure, since its starting structures and spins come from semilocal functionals, and a hybrid too can misplace such a shell. That near the valence-band top, and at so high a charge, (+3/+1) may not lie in the gap at all, given the error of the correction for the cell's size. That near the conduction-band bottom, and at so high a charge, (−1/−2) may not lie in the gap at all, given the error of the correction for the cell's size.", "In the study in r²SCAN, the last hole at a charge of +3 is bound hardly more deeply, if at all, than one that traps itself in the perfect crystal, which gains 0.19 eV with its self-interaction avoided. So it may belong or pass to the host, and that charge may not be stable. HSE06 often makes so wide a gap too narrow, by a few tenths of an eV or, in the widest, by over 2 eV, so levels may lie further from one edge or both than is given, and one just inside the true gap may be missed.", "The search didn't go past a charge of +3, at which two O are bonded to each other. Such a state can often take a further hole, so a higher charge may be stable.", "The search can miss holes that are trapped on separate anions, and the hybrid was given a further start for them only where its notes say so, on one choice of atoms. So a state with several holes may lie lower than any here, by some tenths of an eV or more, which would move or add levels on the valence band's side.", "At a charge of +3, some of the holes are in a bond between the host's own O atoms. In HSE06 the lowest such bond that we found in the perfect crystal, calculated likewise, has its own level (+2/0) 0.28 eV below the valence-band top. To move two of the defect's holes into one far away would cost 0.81 eV at +3."], "on DD-RSH-CAM": ["Our DFT code then relaxed the perfect cell and 14 of the defect's structures in DD-RSH-CAM, on the same lattice. The perfect cell's atoms moved by up to 0.01 Å, which gained 0.02 eV, and the defect's structures were given the same moves beforehand. The valence-band top and the gap of 4.14 eV are DD-RSH-CAM's by our DFT code for the crystal's own cell, whose atoms were relaxed likewise, but on a k-mesh and with its symmetry kept. That widened the gap by 0.02 eV. DD-RSH-CAM's share of exact exchange falls from 100% at short range to 24% at long range, which is the inverse of the crystal's electronic permittivity, and is half way between at 0.3 Å.", "At each structure's end our DFT code searched for a lower electronic state, with the net spin free. The atoms were held in that search, so it can miss a state that is lower only once they have moved. At a charge of +3 the state that counts is that search's, with six unpaired electrons, and lies 0.11 eV below the state with two unpaired electrons from which the search began, which is part of its gain on relaxing. At a charge of +2 the state that counts is that search's, with seven unpaired electrons, and lies 1.26 eV below the state with three unpaired electrons from which the search began, which is part of its gain on relaxing. At a charge of +1 the state that counts is that search's, with six unpaired electrons, and lies 0.10 eV below the state with two unpaired electrons from which the search began, which is part of its gain on relaxing. At a charge of 0 the state that counts is that search's, with five unpaired electrons, and lies 1.16 eV below the state with three unpaired electrons from which the search began, which is part of its gain on relaxing.", "At a charge of +3 the defect was also relaxed from the structure and spin that it has in HSE06, which gave no clearly lower state that it holds tightly. At a charge of +2 the defect was also relaxed from the structure and spin that it has in HSE06, which gave no clearly lower state that it holds tightly. At a charge of +1 the defect was also relaxed from the structure and spin that it has in HSE06, which gave no clearly lower state that it holds tightly. At a charge of 0 the defect was also relaxed from the structure and spin that it has in HSE06, which gave no clearly lower state that it holds tightly.", "With r²SCAN, VASP also relaxed the states that are stable or nearly so in a larger supercell, of 144 atoms whose images lie 13.5 Å apart, and corrected them likewise. That changed their energies by +0.17 eV at +3, +0.03 eV at +1, −0.02 eV at 0 and +0.01 eV at −1. DD-RSH-CAM wasn't run in that cell, and its energies at those charges are given the same changes. Any other charge takes the change of the nearest one that was repeated.", "As the Fermi level rises through the gap, the defect's charge goes from +3 to +1, then 0, then −1, then −2. (+3/+1) lies 1.00 eV above the valence-band top and 3.14 eV below the conduction-band bottom. It takes more than one electron at once, but there the charge +2 lies 0.09 eV higher, so near that a negative U isn't shown. (+1/0) lies 1.55 eV above the valence-band top and 2.59 eV below the conduction-band bottom. (0/−1) lies 2.02 eV above the valence-band top and 2.13 eV below the conduction-band bottom. (−1/−2) lies 3.70 eV above the valence-band top and 0.44 eV below the conduction-band bottom.", "Counting from the valence-band top, the study from r²SCAN's energies, in HSE06's gap of 2.9 eV, has (+1/0) at 0.82 eV; (0/−1) at 2.01 eV. That puts (+1/0) 2.04 eV and (0/−1) 0.84 eV below HSE06's conduction-band bottom.", "At a charge of −1, with four unpaired electrons and 86% of the atoms' spin on one Co, it has 6 O at 2.02 to 2.04 Å, where Sn had 6 O at 2.06 Å. At a charge of 0, with five unpaired electrons and 69% of the atoms' spin on one Co, it has 6 O at 1.95 to 2.15 Å, where Sn had 6 O at 2.06 Å. At a charge of −2, with three unpaired electrons and 94% of the atoms' spin on one Co, it has 6 O at 2.11 to 2.14 Å, where Sn had 6 O at 2.06 Å. At a charge of +1, with six unpaired electrons and 57% of the atoms' spin on one Co, it has 6 O at 1.85 to 2.22 Å, where Sn had 6 O at 2.06 Å, and lies 0.3 Å off the site.", "The defect's own relaxation in DD-RSH-CAM gained 2.50 eV at +3, 2.12 eV at +2, 2.47 eV at +1, 1.33 eV at 0, 0.02 eV at −1 and 0.15 eV at −2.", "At a charge of 0 the defect can capture an electron from the conduction-band bottom, which frees 2.13 eV. The atoms then move, by 2.9 amu^½ Å in mass-weighted distance, and give 1.33 eV to phonons, so the emission peaks at 0.79 eV. Of that relaxation, 0.32 eV is the correction for the cell's size, mostly for the ions' polarisation beyond it. The motion and its forces are only those within the cell. By the forces that set off that motion, the phonons' mean energy is 50 meV, and so the Huang–Rhys factor is 27. That makes the band 0.61 eV wide at half its height in the cold, and 0.70 eV at 300 K. The two states' parabolas cross 0.12 eV up, which is the classical barrier to capture without light. Any error in DD-RSH-CAM's gap passes into these energies. Stiff modes rule the phonons' mean energy, so the Huang–Rhys factor is a lower bound. This isn't the light of a transition within Co's own d or f shells, which wasn't calculated. This hybrid's light, as it's calculated here, wasn't checked against measurement.", "Where Co has a partly filled d or f shell, its levels are less sure, since its starting structures and spins come from semilocal functionals, and a hybrid too can misplace such a shell.", "In the study in r²SCAN, the last hole at a charge of +3 is bound hardly more deeply, if at all, than one that traps itself in the perfect crystal, which gains 0.19 eV with its self-interaction avoided. So it may belong or pass to the host, and that charge may not be stable. In our tests on oxides of Zn, Cd or main-group metals, DD-RSH-CAM's gap was usually wider than the measured one, in nine of them by 0.7 eV on average. So this gap may be too wide, and levels may lie nearer one edge or both than is given.", "The search can miss holes that are trapped on separate anions, and the hybrid was given a further start for them only where its notes say so, on one choice of atoms. So a state with several holes may lie lower than any here, by some tenths of an eV or more, which would move or add levels on the valence band's side.", "At a charge of +3, some of the holes are in a bond between the host's own O atoms. In DD-RSH-CAM the lowest such bond that we found in the perfect crystal, calculated likewise, has its own level (+2/0) 0.72 eV above the valence-band top. To move two of the defect's holes into one far away would cost 0.56 eV at +3.", "No charge more positive than +3 was calculated, though it may reach one, so a level may be missing, and the formation energy too high."]}, "run_times": ["HSE06 single point, with a search for lower states, in our DFT code, 2 runs (72 atoms): 282 to 1,145 s each on 8 vCPUs (AMD EPYC, Intel Xeon).", "HSE06 relaxation, with a search for lower states, in our DFT code, 3 runs (72 atoms): 135 to 3,215 s each on 8 vCPUs (AMD EPYC, Intel Xeon).", "HSE06 band edges of the host in our DFT code (6 atoms): 7 s on 16 vCPUs (AMD EPYC).", "HSE06 relaxation of the host's own cell in our DFT code (6 atoms): 16 s on 8 vCPUs (AMD EPYC).", "HSE06 band edges of the host in our DFT code (6 atoms): 15 s on 8 vCPUs (AMD EPYC).", "HSE06 relaxation, with a search for lower states, in our DFT code, 12 runs (72 atoms): 24 to 54 s each on one H200.", "DD-RSH-CAM single point, with a search for lower states, in our DFT code (72 atoms): 334 s on 8 vCPUs (AMD EPYC).", "DD-RSH-CAM relaxation, with a search for lower states, in our DFT code, 3 runs (72 atoms): 217 to 7,980 s each on 8 vCPUs (AMD EPYC).", "DD-RSH-CAM band edges of the host in our DFT code (6 atoms): 11 s on 16 vCPUs (AMD EPYC).", "DD-RSH-CAM relaxation of the host's own cell in our DFT code (6 atoms): 16 s on 8 vCPUs (AMD EPYC).", "DD-RSH-CAM band edges of the host in our DFT code (6 atoms): 15 s on 8 vCPUs (AMD EPYC).", "DD-RSH-CAM relaxation, with a search for lower states, in our DFT code, 12 runs (72 atoms): 56 to 222 s each on one H200.", "DD-RSH-CAM single point, with a search for lower states, in our DFT code (72 atoms): 32 s on one H200.", "HSE06 single point of a reference in our DFT code, 2 runs (2 atoms): 22 to 372 s each on 8 vCPUs (AMD EPYC).", "r²SCAN single point, with a search for lower states, in our DFT code, 4 runs (72 atoms): 32 to 139 s each on 8 vCPUs (AMD EPYC).", "r²SCAN single point of a reference in our DFT code, 2 runs (2 atoms): 3 to 17 s each on 8 vCPUs (AMD EPYC)."]}